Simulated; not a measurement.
{"material": "amorphous Sb₃₅Ag₁₅Se₅₀", "nominal_atomic_percent": {"Ag": 15.0, "Sb": 35.0, "Se": 50.0}, "how_its_cells_were_made": "The learned potential PET-MAD-S 1.6 cooled 6 melts of about 100 atoms (starting temperature 1100 K) at 8.6 to 8.9 K/ps, under 1 GPa and with its pressure corrected to DFT's, to 45% of their starting temperature, and then to 300 K in a few ps. VASP, in r²SCAN+rVV10 without spin, then relaxed each glass's atoms and volume at 0 K. The melts were cooled under a load, which was chosen to bring six trial glasses near their measured densities. So fast a quench leaves more disorder than a real glass has, and the composition may really crystallise or unmix.", "cell": "Number 3 of 6. One cell's values scatter about the glass's.", "atoms_in_the_cell": {"Ag": 15, "Sb": 35, "Se": 50}, "structure": {"method": "A learned potential's quench, last relaxed in r²SCAN+rVV10 by our DFT code.", "cubic_cell_side_angstrom": 14.062, "positions_angstrom": {"Ag": [[1.98, 3.8, 2.18], [13.09, 10.69, 12.53], [5.08, 6.67, 11.49], [3.2, 13.66, 6.5], [11.13, 12.69, 12.06], [5.55, 6.97, 8.3], [10.56, 10.05, 4.37], [8.26, 5.61, 8.41], [10.36, 3.29, 5.43], [0.89, 6.5, 2.35], [10.17, 11.05, 9.56], [0.61, 13.11, 7.56], [1.16, 6.76, 6.84], [10.73, 10.98, 0.4], [4.27, 1.85, 0.54]], "Sb": [[3.57, 9.19, 0.47], [1.92, 9.68, 7.38], [6.3, 6.1, 4.49], [10.32, 7.97, 11.55], [8.24, 2.57, 13.35], [7.28, 2.46, 3.24], [9.45, 13.76, 2.83], [7.25, 9.52, 5.28], [11.12, 8.15, 1.02], [1.08, 2.98, 7.22], [0.71, 10.51, 1.87], [7.37, 12.88, 6.25], [1.26, 12.61, 3.78], [11.32, 12.89, 6.44], [12.31, 2.69, 13.96], [0.88, 7.4, 10.6], [13.43, 9.28, 4.05], [7.72, 12.56, 13.81], [4.64, 10.12, 10.93], [13.23, 1.62, 3.93], [1.9, 8.09, 4.5], [5.06, 12.61, 2.97], [2.3, 12.34, 13.01], [7.22, 10.03, 9.51], [11.38, 6.35, 8.39], [1.27, 13.33, 10.49], [4.37, 2.71, 10.81], [11.99, 2.08, 10.22], [6.24, 5.53, 1.1], [5.09, 3.12, 6.81], [8.18, 1.43, 9.27], [10.58, 6.08, 4.24], [13.05, 11.63, 9.95], [1.61, 5.0, 4.65], [2.01, 4.18, 13.35]], "Se": [[13.71, 11.07, 6.06], [4.75, 12.45, 12.07], [12.3, 6.06, 2.13], [5.63, 9.77, 7.37], [7.54, 3.7, 5.54], [10.44, 14.05, 9.74], [13.82, 9.27, 9.02], [6.33, 4.43, 12.82], [11.9, 7.43, 6.07], [6.56, 13.51, 8.64], [11.53, 12.47, 3.78], [5.62, 0.34, 4.86], [13.3, 1.21, 7.82], [1.91, 9.77, 12.56], [10.16, 3.53, 11.89], [3.0, 13.89, 2.17], [8.44, 11.17, 1.83], [9.31, 6.94, 13.7], [13.89, 5.62, 8.88], [9.44, 10.41, 11.99], [5.69, 8.8, 12.99], [4.93, 3.59, 2.47], [13.04, 0.74, 12.27], [13.11, 12.09, 0.68], [2.99, 7.76, 9.0], [2.06, 1.66, 5.22], [2.57, 1.69, 12.7], [3.06, 5.04, 11.03], [9.24, 0.57, 6.05], [3.25, 11.43, 4.91], [10.35, 4.05, 7.94], [5.32, 8.56, 3.9], [6.25, 3.89, 8.98], [8.51, 4.51, 1.94], [4.41, 5.68, 6.29], [8.11, 7.1, 6.08], [2.81, 12.05, 8.75], [9.95, 14.04, 0.18], [7.38, 7.46, 10.13], [9.82, 10.86, 7.0], [0.32, 1.84, 1.57], [13.22, 4.04, 5.02], [6.32, 0.24, 1.09], [10.79, 2.22, 3.05], [13.61, 4.5, 12.6], [7.09, 0.96, 11.59], [9.38, 8.13, 3.12], [2.95, 6.73, 0.7], [3.17, 1.79, 8.62], [12.7, 8.05, 12.61]]}}, "density": {"method": "The volume that VASP's r²SCAN+rVV10 gave after the learned potential's quench.", "known_error": "It was about 4% under the measured density in 32 chalcogenide glasses and films.", "g_per_cm3": 5.87}, "thermal_conductivity": {"method": "Calculated by the harmonic theory of Allen and Feldman, in r²SCAN+rVV10 without spin, by our plane-wave PAW DFT code. That relaxed the cell's atoms again at its volume, to 0.003 eV/Å, and found its force constants by perturbation theory, at 420 eV and Γ. They were interpolated to 4×4×4 wavevectors, with the long-ranged forces of the Born charges. A mode's diffusivity sums its couplings to the others by the heat flux, and we gave that sum's delta function a Gaussian's standard deviation of 0.33 meV, which is four spacings of the lower half of the modes. The modes have Bose–Einstein statistics, and the structure is frozen at every temperature. Anharmonicity, the long free paths of sound waves, any electrons' heat and a film's interfaces are left out.", "known_error": "It usually reads low, and it failed its check on changes. For about 35 chalcogenide glasses and films at room temperature, it gave a median of about 0.75 of the measured value, and 0.6 to 1.15 for eight in ten. Most bulk selenides read about 0.7, as did Ge₂Sb₂Te₅, the best-measured film, while one laboratory's films and two Te-rich glasses mostly read high. It followed the changes among bulk Ge–Ga–Se glasses, but among like tellurides it did worse than assuming none. Other temperatures are unchecked, and many such glasses soften or crystallise below 600 K.", "cautions": ["Some of these results are doubtful; see the notes after them."], "at_300_k_w_per_m_k": 0.194, "along_x_y_and_z_at_300_k_w_per_m_k": [0.194, 0.171, 0.217], "by_temperature_w_per_m_k": {"100 K": 0.174, "150 K": 0.186, "200 K": 0.19, "250 K": 0.193, "300 K": 0.194, "400 K": 0.195, "500 K": 0.196, "600 K": 0.196}, "notes_on_the_results": {"cautions": ["In this cell, some interpolated modes away from Γ are imaginary, and are left out."]}}, "dielectric_response": {"method": "Perturbation theory in r²SCAN+rVV10 by our DFT code, on one shifted k-point, with the ions' part from the harmonic modes at Γ. One soft mode can dominate that part in a cell.", "known_error": "These weren't checked against measurements, and defect levels in a quenched cell's gap can inflate them. In 99 chalcogenide cells the electronic constant was a median 6% above that of a method in VASP, and the static one 9%. In this cell, the program warned that the k-points may be too few for this response.", "electronic_dielectric_constant": 14.1, "static_dielectric_constant": 55.1, "mean_born_charges_e": {"Ag": 1.14, "Sb": 2.95, "Se": -2.4}}, "run_times": ["r²SCAN+rVV10 relaxation, perturbation theory with a field and Allen–Feldman sums in our DFT code (100 atoms): 3,980 s on 16 vCPUs (AMD EPYC)."]}